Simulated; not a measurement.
{"formula": "CaLaMnTiO6", "space_group": "Pc", "property": "Bader charges", "method": {"name": "r²SCAN+U (U = 1.7 eV on Mn and 1.4 eV on Ti), with Bader's analysis of the density", "program": "our DFT code", "known_error": "In our tests on over 100 crystals, our DFT code's and VASP's mean charges of an element differed by 0.01 e in the median, and by about 0.3 e at most, in perchlorates, where our DFT code's match a calculation with all the electrons."}, "notes": ["A Bader charge is not an oxidation state: in a salt it's usually smaller, and in an alloy it also counts how the atoms share the space.", "Our own script averages the atoms' charges, and gives any maximum of the density on a bond between two like atoms of a non-metal or metalloid to those atoms.", "The remaining notes are on the crystal's structure and ground state.", "In our tests on oxides, the gap in r²SCAN with a U missed measured ones by 0.5 eV on average, and was about as often too wide as too narrow.", "r²SCAN+U can choose the wrong magnetic order, or give one to a crystal that really has none."], "values": {"mean_charges_e": {"Ca": 1.61, "La": 2.15, "Mn": 1.84, "Ti": 2.35, "O": -1.33}, "mean_basin_volumes_Å3": {"Ca": 11.6, "La": 17.1, "Mn": 7.6, "Ti": 6.7, "O": 12.4}}, "structure": {"cell": {"a": 5.531, "b": 5.605, "c": 9.324, "beta": 125.78}, "sites": [["Ca", "2a", 0, 0.2035, 0], ["La", "2a", 0.4842, 0.2826, 0.4992], ["Mn", "2a", 0.7405, 0.2503, 0.2485], ["Ti", "2a", 0.2408, 0.2504, 0.7504], ["O", "2a", 0.0008, 0.4487, 0.7921], ["O", "2a", 0.0701, 0.0304, 0.2863], ["O", "2a", 0.3994, 0.4674, 0.207], ["O", "2a", 0.4787, 0.0432, 0.7113], ["O", "2a", 0.5762, 0.2668, 0.0046], ["O", "2a", 0.9146, 0.2292, 0.4936]], "relaxed_in": "r²SCAN+U (U = 1.7 eV on Mn and 1.4 eV on Ti)", "starting_structure": "a calculated one from the Materials Project"}, "ground_state": {"method": "r²SCAN+U", "program": "our DFT code", "energy_above_hull_meV_per_atom": 26, "magnetic_order": "antiferromagnetic"}, "run_times": {"this_property": ["Our DFT code, r²SCAN+U single point with Bader charges (40 atoms, 96 k-points, spin-polarised): 2.5 min on 16 vCPUs (AMD EPYC)."]}}